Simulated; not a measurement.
{"formula": "Nb2AuGa", "space_group": "P4/mmm", "property": "orbital make-up of the electronic states", "method": {"name": "r²SCAN, with Löwdin's projections of the states", "program": "our DFT code", "known_error": "In our tests on 61 crystals, our DFT code and VASP agreed within 0.05 eV on a centre and 1 point on a share nine times in ten, but another choice of orbitals often changes a share by 10 to 60% of itself, and typically moves a centre by 0.1 eV, or by 0.3 for an early metal's d and 0.7 for a metal's p."}, "notes": ["Our DFT code projects the states on free atoms' orbitals, made orthogonal by Löwdin's method, and our own script averages over energy, so counts and shares are approximate.", "A shell's centre is the mean energy of the middle 80% of its filled states, over all its element's atoms, and its marks are the means around their 10% and 90% points. Its count includes its share of the bonds, so a formally empty shell has one too.", "Energies are from the Fermi level, and states are counted down to −12 eV, or −17 for Nb 4d, Ga 4s and Ga 4p. A shell may have gaps between its marks, so its centre is a mean and needn't be a level. Weight in a distant band can pull a mark far out, and the centre too.", "Densities of states are of both spins, and are converged to about 5%, except beside narrow peaks and in dips. Those at the Fermi level are averaged over about 0.1 eV, so beside a steep edge they take in its tail.", "The rest of the states lies in shells that aren't named, such as most elements' outer s, or in no orbital, as between the atoms. Most metals' empty p shells aren't projected on, so their neighbours' counts and shares take in part of that weight.", "These states are calculated without spin–orbit coupling, which would split Au 5d."], "structure": {"cell": {"a": 3.959, "c": 4.303}, "sites": [["Nb", "2e", 0, 0.5, 0.5], ["Au", "1a", 0, 0, 0], ["Ga", "1c", 0.5, 0.5, 0]], "relaxed_in": "r²SCAN", "starting_structure": "a calculated one from the Alexandria database"}, "values": {"filled_shells": {"Nb 4d": {"electrons_per_atom": 4.3, "centre_eV": -2.13, "lower_mark_eV": -5.7, "upper_mark_eV": -0.4}, "Au 5d": {"electrons_per_atom": 9.4, "centre_eV": -5.39, "lower_mark_eV": -6.2, "upper_mark_eV": -3.4}, "Ga 4s": {"electrons_per_atom": 1.1, "centre_eV": -7.17, "lower_mark_eV": -8.9, "upper_mark_eV": -2.6}, "Ga 4p": {"electrons_per_atom": 2.4, "centre_eV": -3.25, "lower_mark_eV": -6.4, "upper_mark_eV": -0.7}}, "states_at_the_fermi_level_per_eV_per_atom": 0.61, "mean_states_per_eV_per_atom_in_ranges_from_the_fermi_level": {"−1.5 to 0 eV": 0.79, "−0.3 to 0 eV": 0.8, "0 to 0.3 eV": 0.49, "0 to 1.5 eV": 0.44}, "shares_at_the_fermi_level_percent": {"Nb 4d": 74, "Ga 4p": 9, "Au 5d": 8, "the rest": 9}, "states_at_the_fermi_level_per_eV_per_atom_of_its_element": {"Nb 4d": 0.89, "Au 5d": 0.19, "Ga 4s": 0.006, "Ga 4p": 0.21}}, "ground_state": {"method": "r²SCAN", "program": "our DFT code", "energy_above_hull_meV_per_atom": 74, "magnetic_order": "none"}, "notes_on_the_results": {"notes": ["Within 1.5 eV of the Fermi level the density of states, per eV and atom and averaged over about 0.1 eV, is highest (0.99) at −1.45 eV. It stays above half of that from −2.83 to +0.13 eV, which reaches beyond those 1.5 eV. Within 1.5 eV of the Fermi level it is lowest (0.34) at +0.40 eV."]}, "run_times": {"this_property": ["Our DFT code, r²SCAN single point with density of states (4 atoms, 648 k-points, 4,335-point k-mesh for the density of states): 19 s on 4 vCPUs (AMD EPYC)."]}}